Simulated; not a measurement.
{"formula": "Ir2ZrGa", "space_group": "I4/mmm", "property": "relaxed structure and formation energy", "method": {"name": "r²SCAN", "program": "our DFT code", "known_error": "On alloys and other crystals with few anions or none in our tests, it missed measured formation enthalpies by 0.05 eV per atom and volumes by 1.5% on average. Its competing phases and elements may have used any of our builds. Put on one zero, their energies agreed within 0.13 meV per atom in nine of ten, but about one magnetic run in fifty ended in another state."}, "notes": ["A learned potential took the relaxation's first steps, and DFT finished it. No distortion of lower symmetry was looked for, except any that an order of spins or orbitals brings, so the crystal may be unstable against one.", "The values with spin–orbit coupling rest on a further run, with no atom moved. All the others leave it out. In our tests on six compounds, our DFT code and VASP differed by 0.01 eV per atom on average in the coupling's effect on the formation energy.", "The hull is built from a list of measured and predicted phases of these elements, in the same method. Most of those were relaxed by a learned potential and then loosely by DFT, which in a few left the potential's cell as it was.", "In our tests the cohesive energies of 22 transition metals missed by 0.4 eV per atom on average, and a compound carries its elements' errors in proportion.", "The states at the Fermi level are averaged over about 0.1 eV.", "The formation energy is relative to fcc Ir, ω-Zr (lower in r²SCAN than its usual form) and α-Ga."], "values": {"formation_energy_eV_per_atom": -0.834, "energy_above_hull_meV_per_atom": 8, "cohesive_energy_eV_per_atom": 6.53, "band_gap_eV": 0.0, "states_at_fermi_level_per_eV_per_atom": 0.23, "unenhanced_sommerfeld_coefficient_mJ_per_K2_per_mol_of_atoms": 0.54, "density_g_per_cm3": 14.33, "volume_Å3_per_atom": 15.8, "magnetic_order": "none", "formation_energy_with_spin_orbit_eV_per_atom": -0.81, "band_gap_with_spin_orbit_eV": 0.0, "states_at_fermi_level_with_spin_orbit_per_eV_per_atom": 0.25, "dimensions_of_bonding": 3, "is_polar": false, "nearest_neighbours_Å": {"Ir–Ga": 2.76, "Ir–Zr": 2.76}, "neighbours": {"Ir": "4 Zr at 2.76 Å, 4 Ga at 2.76 Å and 4 Ir at 2.97 Å [cuboctahedron]", "Zr": "8 Ir at 2.76 Å and 4 Ga at 2.97 Å [cuboctahedron]", "Ga": "8 Ir at 2.76 Å and 4 Zr at 2.97 Å [cuboctahedron]"}, "lowest_mixture_of_other_formulas": [{"formula": "Zr2Ir5Ga", "space_group": "Pbam", "share_of_atoms": 0.556, "formation_energy_eV_per_atom": -0.852, "structure_is_by_analogy": true}, {"formula": "ZrIrGa", "space_group": "P-62m", "share_of_atoms": 0.333, "formation_energy_eV_per_atom": -0.932, "structure_is_by_analogy": true}, {"formula": "Ir3Ga5", "space_group": "P-4n2", "share_of_atoms": 0.111, "formation_energy_eV_per_atom": -0.517, "structure_is_from": "the Materials Project"}], "energy_above_that_mixture_meV_per_atom": 8}, "structure": {"cell": {"a": 4.2, "c": 7.165}, "sites": [["Ir", "4d", 0, 0.5, 0.25], ["Zr", "2a", 0, 0, 0], ["Ga", "2b", 0, 0, 0.5]], "relaxed_in": "r²SCAN", "before_relaxation": {"source": "a calculated one from the Open Quantum Materials Database", "space_group": "I4/mmm", "cell": {"a": 4.218, "c": 7.245}, "sites": [["Ir", "4d", 0, 0.5, 0.25], ["Zr", "2a", 0, 0, 0], ["Ga", "2b", 0, 0, 0.5]]}}, "notes_on_the_results": {"notes": ["Learned potentials relaxed some other structures of this formula and put them higher, and DFT didn't calculate them. The nearest is in space group Fm-3m, and is estimated to lie about 90 meV per atom higher.", "The relaxed crystal is itself among the listed phases, one from OQMD.", "No lower state came from starting with parallel spins."]}, "run_times": {"relaxation_and_ground_state": ["The learned potential PET-MAD, first guess at the structure, which DFT may not use (4 atoms): 10 s on 4 vCPUs (AMD EPYC).", "Our DFT code, r²SCAN single point, 4 runs (4 atoms): from 5 s (600 k-points, light settings) to 8 s (600 k-points, spin-polarised, light settings) on 4 vCPUs (AMD EPYC), summing to 25 s.", "Our DFT code, r²SCAN relaxation (4 atoms, 600 k-points, 5 steps): 10 s on 4 vCPUs (AMD EPYC).", "Our DFT code, r²SCAN relaxation (4 atoms, 3,456 k-points, 5 steps): 11 s on 16 vCPUs (AMD EPYC).", "Our DFT code, r²SCAN single point with band energies (4 atoms, 800 k-points, bands at 301 k-points): 9 s on 4 vCPUs (AMD EPYC).", "Our DFT code, r²SCAN single point with density of states (4 atoms, 14×14×14 k-mesh): 14 s on 4 vCPUs (AMD EPYC).", "Our DFT code, r²SCAN+SOC single point with density of states (4 atoms, 14×14×14 k-mesh): 16 s on 16 vCPUs (AMD EPYC).", "Together these used 12 vCPU-minutes."]}}